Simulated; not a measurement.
{"formula": "In5Bi2Te", "space_group": "Cm", "property": "plasma frequency and Fermi velocity", "method": {"name": "r²SCAN+rVV10", "program": "The DFT code and BoltzTraP2 26.3.1", "known_error": "In our tests on 28 metals, its plasma frequencies missed the measured ones by 13% in the median and were mostly too high, most of all in the magnets Fe and FeSn, at 1.7 and 2.6 times the measured."}, "notes": ["BoltzTraP2 interpolated the bands from 5211 irreducible k-points. The sums over the Fermi surface are at 300 K, without spin–orbit coupling. The plasma frequency is Drude's, unscreened. All electrons are taken to have one mean free path λ, which isn't calculated. Correlations that make electrons heavier are left out."], "caution": "The crystal's structure or ground state is in some doubt; see the notes after the results.", "values": {"plasma_frequency_eV": 5.44, "rms_fermi_velocity_1e5_m_per_s": 8.62, "resistivity_times_mean_free_path_1e-16_ohm_m2": 15.5, "lowest_plasma_frequency_eV": 4.88, "highest_plasma_frequency_eV": 6.13, "resistivity_times_mean_free_path_along_best_axis_1e-16_ohm_m2": 12.8, "resistivity_times_mean_free_path_along_worst_axis_1e-16_ohm_m2": 18.5}, "structure": {"cell": {"a": 6.726, "b": 12.148, "c": 6.58, "beta": 120.36}, "sites": [["In", "2a", 0, 0, 0], ["In", "2a", 0.0185, 0, 0.503], ["In", "2a", 0.5094, 0, 0.9249], ["In", "4b", 0.0085, 0.2434, 0.3708], ["Bi", "4b", 0.0087, 0.2471, 0.8775], ["Te", "2a", 0.5139, 0, 0.3897]], "relaxed_in": "r²SCAN+rVV10", "starting_structure": "a calculated one from the Alexandria database"}, "ground_state": {"method": "r²SCAN+rVV10", "program": "dft", "energy_above_hull_meV_per_atom": 45, "magnetic_order": "none"}, "notes_on_the_results": {"notes": ["The plasma frequency is 6.13 eV along b, 5.22 along a and 4.88 normal to the ab plane, with a root mean square of 5.44.", "The resistivity times λ is 12.8 × 10⁻¹⁶ Ω m² along b, 16.3 at 4° from a and 18.5 at 4° from the normal to the ab plane, with a harmonic mean of 15.5.", "The remaining notes are on the crystal's structure and ground state.", "The crystal's relaxation moved far from the starting structure."]}, "run_times": {"this_property": ["r²SCAN+rVV10 single point with band energies, 11 runs (8 atoms, 192 k-points): from 16 s (bands at 100 k-points) to 1.9 min (bands at 1,737 k-points) on 16 vCPUs (AMD EPYC), summing to 10 min.", "BoltzTraP2, band interpolation and Boltzmann transport, 4 runs (8 atoms): from 8 s (4 bands, 100 irreducible k-points) to 21 s (5 bands, 1,880 irreducible k-points) on 4 vCPUs (Intel Xeon), summing to 53 s.", "BoltzTraP2, band interpolation and Boltzmann transport (8 atoms, 5 bands, 5,211 irreducible k-points): 2.6 min on 32 vCPUs (AMD EPYC).", "Together these used 4.1 vCPU-hours."]}}